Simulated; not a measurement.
{"material": "amorphous TeO₂", "defect": "interstitial Na", "method": "These results are calculated by density functional theory, in the hybrid HSE06 unless a key names another functional. The film is modelled by 6 periodic cells, with no surface, which were chosen from 8 for a low energy and a wide gap. First the learned potential PET-MAD-S 1.6 quenched them from the melt at about 50 K/ps, with springs to keep hot anions from pairing. r²SCAN then aged each by keeping whichever of over 100 local disturbances lowered it, and r²SCAN+rVV10 relaxed it to zero stress. Plain r²SCAN then relaxed its atoms once more. Each site is a random hollow of a cell. The film only relaxes about the defect, and isn't melted or annealed with it, so an impurity that was there during growth may be bonded otherwise. The search can move the defect by a bond or more, and to another place at each charge. Our plane-wave PAW DFT code relaxed each charge at fixed volume and spin, first in r²SCAN (500 eV) from distorted starts and from the neighbouring charges' structures, and then in HSE06 (450 eV) from the best of those, at Γ. Spin–orbit coupling and zero-point motion are left out. Charged cells have Kumagai and Oba's correction, and vertical levels that of Gake et al., both in our own code, with the film's dielectric constants from perturbation theory in r²SCAN, at Γ in one to three of its cells.", "known_error": "In our tests, mostly on vacancies, H and main-group guests in oxides and nitrides, a site's thermodynamic level in HSE06 moved by 0.05 eV in VASP at the same structures (root mean square), by 0.2 in a cell four times as large, and by 0.2 with 60% more starts, which moved a mean of six sites by 0.1. Most hardly moved, and a few by 1 eV or more. Those starts moved HSE06's vertical levels by 0.4 eV, and formation energies in both HSE06 and r²SCAN by 0.2, apart from two sites in Si₃N₄. Where we compared them, HSE06's gaps of such cells lay from about 1.5 eV under measured ones (SiO₂ and AlN) to about 1 over (Nb₂O₅), so whether a level near an edge is in a real film's gap isn't settled.", "check_against_measurements": "In HSE06, eleven vertical levels in amorphous oxides were 0.9 eV from measured absorption, photoemission and detrapping energies (root mean square), which misses our bar of 0.6, though an absorption also has the attraction that these leave out. The error in a change was 1.2 eV, against 2.1 for predicting none. HSE06's thermodynamic levels in two silicate glasses failed against redox potentials in melts: under 80% of pairs were in order, and changes were worse than predicting none. A melt compensates each charge and these cells don't, and the errors follow the defect's charge, by about 1 eV for each unit.", "definitions": "A level is the Fermi level at which two relaxed charges are equal in energy, whatever barrier lies between them. A vertical level keeps the atoms of its first charge, and has no attraction between electron and hole. Each method's edges are its own highest filled and lowest empty levels of the same cell with nothing added. They can be tail states, and they and the film's own traps can lie on the miscoordinated atoms that a fast quench leaves. U is the level at which a charge gains an electron less that at which it loses one. It is given only at sites where every carrier is on or beside the defect, and the spin on the Na changes in both steps with no bond between anions made or broken, so its mean needn't be the difference of the mean levels. A carrier counts as spread if under about half of it lies in a sphere of 15 atoms' volume. So small a cell can't hold a shallow, hydrogen-like state. A state with no unpaired electron is spin-restricted. Each method has its own state of each charge, which is the lowest that it found, except that one with a spread carrier has to be 0.7 eV lower to count, and one with a carrier trapped elsewhere 0.5 eV. Charges that weren't tried can be lower, as the film itself can trap further carriers. A bond is any contact within 0.45 Å of the covalent radii's sum that no third atom bridges at over 80°. Formation energies have the Fermi level at the method's own valence edge, and exchange atoms with bcc Na. They leave out what the glass itself gained, where undoing the defect shows a gain. If the Na held all the change, its formal valence would be the charge. An atom's spin or share is that in its Voronoi cell.", "charges_tried": ["+1", "0"], "site": "4 of 6", "place_angstrom": [7.56, 4.97, 8.16], "the_host_cells_atoms_by_number_of_bonds_in_r2scan": {"O": {"1": 3, "2": 59, "3": 6}, "Te": {"3": 8, "4": 15, "5": 11}}, "structure_before_relaxing_made_from_the_r2scan_host": {"lattice_angstrom": [[12.537, -0.058, 0.458], [-0.056, 11.544, 0.26], [0.458, 0.265, 11.559]], "positions_angstrom": {"O1": [10.78, 6.25, 7.0], "O2": [3.38, 7.62, 10.24], "O3": [12.35, 3.47, 6.59], "O4": [8.45, 5.75, 5.36], "O5": [10.99, 3.39, 11.59], "O6": [0.16, 9.71, 6.45], "O7": [2.92, 10.2, 11.82], "O8": [7.01, 1.0, 10.24], "O9": [11.35, 1.76, 4.79], "O10": [3.28, 4.28, 3.96], "O11": [6.28, 2.68, 6.14], "O12": [9.64, 2.76, 2.69], "O13": [7.9, 2.53, 0.79], "O14": [8.27, 0.73, 6.98], "O15": [9.73, 3.59, 6.33], "O16": [2.31, -0.44, 7.22], "O17": [4.28, 2.74, 9.45], "O18": [11.48, 2.67, 8.94], "O19": [4.43, 6.4, 12.42], "O20": [1.34, 10.95, 2.54], "O21": [1.52, 6.46, 3.62], "O22": [1.85, 5.16, 6.07], "O23": [5.46, 1.57, 0.75], "O24": [4.84, 11.61, 3.21], "O25": [7.72, 4.66, 2.72], "O26": [6.37, 2.29, 3.36], "O27": [4.58, 11.33, 9.63], "O28": [5.67, 8.5, 7.51], "O29": [2.14, 4.3, 10.76], "O30": [10.29, 7.3, 3.62], "O31": [10.35, 7.36, 0.86], "O32": [10.05, 8.6, 7.93], "O33": [11.82, 0.86, 2.49], "O34": [3.6, 8.21, 2.86], "O35": [6.98, 10.05, 10.44], "O36": [2.9, 8.18, 7.57], "O37": [4.67, 8.63, 0.32], "O38": [9.63, 0.25, 1.19], "O39": [6.56, 9.25, 3.88], "O40": [3.01, 2.3, 0.75], "O41": [5.58, 5.67, 7.06], "O42": [5.93, 11.35, 5.8], "O43": [8.91, 8.07, 10.22], "O44": [6.93, 10.94, 1.59], "O45": [7.34, 8.33, 0.96], "O46": [5.19, 3.94, 1.49], "O47": [10.16, 10.73, 6.66], "O48": [1.02, 9.2, 9.26], "O49": [8.82, 2.9, 9.76], "O50": [11.47, 10.47, 4.43], "O51": [7.74, 7.01, 8.02], "O52": [1.34, 2.24, 2.89], "O53": [12.22, 9.39, 1.2], "O54": [3.96, 9.32, 5.34], "O55": [3.1, 5.12, 8.42], "O56": [9.08, 9.53, 2.62], "O57": [1.91, 1.06, 9.57], "O58": [4.04, 6.66, 5.15], "O59": [2.25, 2.69, 7.28], "O60": [9.95, 11.22, 9.35], "O61": [6.67, 5.86, 0.29], "O62": [8.89, 8.91, 5.25], "O63": [5.78, 4.79, 4.5], "O64": [1.53, 4.6, 1.81], "O65": [11.48, 7.15, 9.66], "O66": [12.71, 0.88, 6.87], "O67": [0.73, 7.44, 10.99], "O68": [10.93, 4.95, 2.21], "Te69": [3.86, 4.52, 10.01], "Te70": [11.04, 2.03, 6.73], "Te71": [0.45, 0.61, 3.63], "Te72": [7.11, 2.78, 10.92], "Te73": [6.55, 11.16, 3.78], "Te74": [8.9, 10.4, 8.1], "Te75": [4.1, 9.6, 7.18], "Te76": [10.44, 2.04, 10.33], "Te77": [5.58, 5.74, 1.83], "Te78": [5.58, 11.17, 11.2], "Te79": [6.41, 1.03, 6.96], "Te80": [9.97, 0.86, 2.95], "Te81": [11.49, 6.75, 2.25], "Te82": [1.1, 4.16, 7.5], "Te83": [0.91, 10.87, 0.69], "Te84": [8.3, 8.12, 3.68], "Te85": [2.99, 7.88, 0.73], "Te86": [4.61, 2.18, 2.3], "Te87": [9.21, 4.03, 1.27], "Te88": [3.28, 1.3, 8.41], "Te89": [4.22, 4.83, 5.76], "Te90": [11.85, 8.58, 10.97], "Te91": [7.32, 3.64, 4.33], "Te92": [8.41, 10.08, 0.89], "Te93": [2.71, 7.94, 4.46], "Te94": [1.26, 2.94, 0.89], "Te95": [0.41, 11.0, 7.84], "Te96": [10.24, 5.22, 5.53], "Te97": [9.75, 6.88, 8.78], "Te98": [1.85, 7.46, 9.15], "Te99": [1.41, 4.57, 3.79], "Te100": [6.65, 7.13, 6.54], "Te101": [11.05, 9.24, 5.81], "Te102": [7.05, 8.03, 10.84], "Na103": [7.56, 4.97, 8.16]}}, "gap_in_hse06_ev": 3.91, "gap_in_r2scan_ev": 3.1, "levels": [{"charges": "+1/0", "above_valence_edge_in_hse06_ev": 3.14, "below_conduction_edge_in_hse06_ev": 0.76, "above_valence_edge_in_r2scan_ev": 2.53, "notes_on_hse06": ["Here a carrier lies mainly on the film's atoms beyond the defect's first neighbours at charge 0, in a trap that the film has anyway or that the defect made."]}], "states_in_hse06": [{"charge": "+1", "unpaired_electrons": 0, "lowest_of_the_charges_tried_at_fermi_levels": "below 3.14 eV", "formation_energy_in_r2scan_ev": -4.15, "correction_included_in_hse06_ev": 0.16, "bonds_of_the_added_Na": "O at 2.36, O at 2.37, O at 2.38, O at 2.49 Å", "unpaired_electrons_tried_in_either_method": [0], "starts": {"HSE06": 2, "r²SCAN": 9}, "largest_force_ev_per_angstrom": 0.04, "relaxed_positions_of_atoms_that_moved_over_0.15_angstrom": {"O1": [10.69, 6.26, 6.87], "O4": [8.38, 5.45, 5.3], "O5": [10.84, 3.36, 11.49], "O11": [6.5, 2.74, 6.45], "O14": [8.3, 0.72, 7.17], "O16": [2.39, -0.71, 6.98], "O17": [3.97, 2.5, 9.64], "O18": [11.3, 2.61, 8.93], "O19": [4.31, 6.37, 12.54], "O21": [1.5, 6.51, 3.81], "O22": [1.97, 5.1, 6.17], "O23": [5.28, 1.6, 0.73], "O26": [6.21, 2.34, 3.43], "O28": [5.73, 8.4, 7.72], "O29": [1.73, 4.5, 10.78], "O30": [10.09, 7.17, 3.56], "O31": [10.35, 7.55, 0.86], "O36": [2.96, 8.05, 7.72], "O39": [6.53, 9.39, 3.85], "O40": [2.72, 2.72, 0.54], "O42": [6.09, 11.5, 5.68], "O49": [8.59, 3.09, 9.7], "O51": [7.8, 6.63, 7.96], "O53": [12.31, 9.58, 1.06], "O54": [4.12, 9.2, 5.52], "O55": [3.02, 4.83, 8.58], "O57": [1.77, 0.71, 9.23], "O64": [1.3, 4.76, 1.93], "O68": [10.86, 4.98, 1.99], "Te69": [3.56, 4.26, 10.33], "Te72": [6.93, 2.84, 10.97], "Te75": [4.08, 9.51, 7.35], "Te76": [10.15, 2.07, 10.23], "Te82": [1.25, 4.13, 7.61], "Te83": [1.06, 10.99, 0.64], "Te90": [11.93, 8.72, 10.98], "Te94": [0.95, 3.16, 0.96], "Te95": [0.52, 10.91, 7.75], "Te98": [1.85, 7.39, 9.3], "Na103": [7.91, 4.16, 7.71]}}, {"charge": "0", "unpaired_electrons": 1, "carriers": "some trapped elsewhere in the film", "lowest_of_the_charges_tried_at_fermi_levels": "above 3.14 eV", "formation_energy_in_r2scan_ev": -1.62, "bonds_of_the_added_Na": "O at 2.37, O at 2.38, O at 2.40, O at 2.50, O at 2.60 Å", "atoms_with_most_spin": [{"atom": "Te91", "spin": 0.56, "from_the_added_atom_angstrom": 3.4, "bonds": "O at 1.91, O at 1.94, O at 2.31, O at 2.46 Å"}, {"atom": "O63", "spin": 0.13, "from_the_added_atom_angstrom": 4.1, "bonds": "Te at 1.87, Te at 2.31 Å"}], "other_minima": [{"uncorrected_energy_over_this_in_hse06_ev": 0.21, "unpaired_electrons": 1}], "unpaired_electrons_tried_in_either_method": [1], "starts": {"HSE06": 4, "r²SCAN": 23}, "largest_force_ev_per_angstrom": 0.027, "relaxed_positions_of_atoms_that_moved_over_0.15_angstrom": {"O1": [10.86, 6.09, 7.24], "O2": [3.32, 7.32, 10.37], "O4": [8.58, 5.91, 5.47], "O5": [10.87, 3.55, 11.25], "O7": [3.06, 10.1, 11.97], "O8": [6.9, 1.12, 10.23], "O10": [3.07, 4.24, 3.92], "O11": [6.48, 2.57, 6.32], "O12": [9.97, 2.75, 2.31], "O13": [7.93, 2.53, 0.64], "O14": [8.28, 0.67, 7.22], "O16": [2.38, -0.55, 7.1], "O17": [4.13, 2.76, 9.47], "O18": [11.22, 2.66, 8.75], "O19": [4.37, 6.29, 12.85], "O22": [1.71, 5.2, 6.01], "O25": [7.96, 4.53, 2.72], "O27": [4.48, 11.49, 9.71], "O28": [5.65, 8.28, 7.64], "O31": [10.35, 7.58, 0.85], "O32": [9.85, 8.45, 7.81], "O33": [11.88, 0.73, 2.43], "O34": [3.51, 8.33, 2.92], "O36": [2.89, 8.09, 7.7], "O37": [4.71, 8.41, 0.44], "O38": [9.71, 0.21, 0.99], "O40": [3.01, 2.47, 0.85], "O41": [5.75, 5.52, 6.76], "O42": [6.13, 11.33, 5.7], "O46": [5.39, 3.9, 1.51], "O48": [1.17, 9.19, 9.41], "O49": [8.53, 3.13, 9.61], "O51": [7.73, 6.57, 8.11], "O53": [12.36, 9.44, 1.25], "O54": [3.99, 9.23, 5.47], "O57": [1.81, 1.01, 9.33], "O60": [9.98, 11.02, 9.42], "O61": [6.53, 5.9, 0.25], "O62": [8.94, 9.06, 5.15], "O63": [5.55, 4.59, 4.19], "O64": [1.32, 4.66, 1.82], "O65": [11.48, 7.44, 9.65], "O68": [10.87, 5.07, 2.01], "Te72": [6.95, 2.88, 11.0], "Te75": [4.1, 9.46, 7.31], "Te76": [10.13, 2.19, 10.16], "Te79": [6.45, 0.86, 6.97], "Te80": [10.02, 0.87, 2.7], "Te83": [1.1, 10.86, 0.76], "Te85": [3.02, 7.8, 0.94], "Te89": [4.24, 4.79, 5.52], "Te90": [11.96, 8.78, 11.02], "Te91": [7.55, 3.44, 4.27], "Te96": [10.33, 5.31, 5.64], "Te97": [9.78, 6.92, 8.93], "Te98": [1.82, 7.38, 9.28], "Te99": [1.25, 4.67, 3.81], "Na103": [7.78, 4.12, 7.59]}}]}